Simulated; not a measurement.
{"formula": "Pb2CdS3", "space_group": "Imm2", "property": "relaxed structure and formation energy", "method": {"name": "r²SCAN+rVV10", "program": "dft", "known_error": "On layered crystals in our tests, it missed measured formation enthalpies by 0.08 eV per atom and volumes by 1.9% on average. Its competing phases and elements may have used any of our builds. Put on one zero, their energies agreed within 0.13 meV per atom in nine of ten, but about one magnetic run in fifty ended in another state."}, "notes": ["A learned potential took the relaxation's first steps, and DFT finished it. No distortion of lower symmetry was looked for, except any that an order of spins or orbitals brings, so the crystal may be unstable against one.", "The values with spin–orbit coupling rest on a further run, with no atom moved. All the others leave it out. In our tests on four compounds of Pb, formation energies lay 0.12 eV per atom below measured enthalpies on average without the coupling, and 0.03 below with it.", "The hull is built from a list of measured and predicted phases of these elements, in the same method. Most of those were relaxed by a learned potential and then loosely by DFT, which in a few left the potential's cell as it was.", "Without spin–orbit coupling, which lowers free atoms of Tl, Pb, Bi and Po, the cohesive energy is too high.", "A label such as S1 counts that element's sites, in the structure's order.", "The formation energy is relative to fcc Pb, hcp Cd and orthorhombic S₈.", "Our list of phases has no other structure of this formula, so none was compared."], "caution": "Some of these results are doubtful; see the notes after them.", "structure": {"cell": {"a": 4.152, "b": 17.095, "c": 4.176}, "sites": [["Pb", "4d", 0, 0.3382, 0], ["Cd", "2a", 0, 0, 0.0575], ["S", "2b", 0, 0.5, 0.972], ["S", "4d", 0, 0.1509, 0.9745]], "relaxed_in": "r²SCAN+rVV10", "before_relaxation": {"source": "a calculated one from the Alexandria database", "space_group": "Imm2", "cell": {"a": 4.214, "b": 17.21, "c": 4.272}, "sites": [["Pb", "4d", 0, 0.3386, 0], ["Cd", "2a", 0, 0, 0.0675], ["S", "2b", 0, 0.5, 0.9488], ["S", "4d", 0, 0.1511, 0.9585]]}}, "values": {"formation_energy_eV_per_atom": -0.669, "energy_above_hull_meV_per_atom": 41, "cohesive_energy_eV_per_atom": 3.46, "band_gap_eV": 0.65, "gap_is_direct": false, "least_direct_gap_eV": 1.27, "density_g_per_cm3": 6.98, "volume_Å3_per_atom": 24.7, "magnetic_order": "none", "formation_energy_with_spin_orbit_eV_per_atom": -0.591, "band_gap_with_spin_orbit_eV": 0.58, "least_direct_gap_with_spin_orbit_eV": 0.84, "dimensions_of_bonding": 2, "is_polar": true, "nearest_neighbours_Å": {"Cd–S": 2.6, "Pb–S": 2.77}, "neighbours": {"Pb": "6 S at 2.77 to 3.20 Å [PbS₆ octahedron, uneven bonds, angles 85 to 95°]", "Cd": "6 S (2 at 2.60, 2 at 2.70 and 2 at 3.21 Å) [CdS₆ octahedron, uneven bonds, angles 81 to 100°]", "S1": "4 Cd (2 at 2.70 and 2 at 3.21 Å) and 2 Pb at 2.77 Å", "S2": "1 Cd at 2.60 Å and 5 Pb (2 at 2.88, 2 at 3.03 and 1 at 3.20 Å)"}, "shortest_distances_of_other_pairs_Å": {"Pb–Cd": 3.92}, "lowest_mixture_of_other_formulas": [{"formula": "PbS", "space_group": "Fm-3m", "share_of_atoms": 0.667, "formation_energy_eV_per_atom": -0.671, "structure_is_from": "the Materials Project"}, {"formula": "CdS", "space_group": "P6_3mc", "share_of_atoms": 0.333, "formation_energy_eV_per_atom": -0.786, "structure_is_from": "the Materials Project"}], "energy_above_that_mixture_meV_per_atom": 41}, "notes_on_the_results": {"notes": ["With a gap as narrow as this crystal's, r²SCAN+rVV10 can put the wrong valley lowest, as it does in Ge.", "Through its 6 S, Pb shares edges with 8 Pb and 4 Cd, and corners with 5 Pb (Pb–S–Pb 172 to 175°) and 1 Cd. Through its 6 S, Cd shares edges with 8 Pb and 4 Cd, and corners with 2 Pb and 4 Cd (Cd–S–Cd 170°).", "The strongest bonds, judged by their lengths, form layers, and the shortest contact between those is Pb–S at 3.20 Å.", "No moments survive from a start with parallel spins.", "The band gap is indirect, from a point near k = (0, 0.5, 0.47) to Γ. The least direct gap lies at the zone-boundary point k = (0.5, 0.5, 0). Here k is in the reciprocal axes of the conventional cell.", "Spin–orbit coupling narrows the gap in r²SCAN+rVV10 little, if at all. In our tests on such compounds of Pb, Bi or Po, that gap was typically 20 to 30% narrower than HSE06's, which may itself be too wide."]}, "run_times": {"relaxation_and_ground_state": ["The learned potential PET-MAD, first guess at the structure, which DFT may not use (6 atoms): 9 s on 4 vCPUs (AMD EPYC).", "r²SCAN+rVV10 single point, 3 runs (6 atoms): from 8 s (72 k-points) to 33 s (384 k-points) on 4 vCPUs (Intel Xeon), summing to 59 s.", "r²SCAN+rVV10 relaxation, 2 runs (6 atoms): 21 s (64 k-points, 8 steps) and 46 s (147 k-points, 7 steps) on 4 vCPUs (Intel Xeon).", "r²SCAN+rVV10 relaxation (6 atoms, 243 k-points, 4 steps): 4 s on 16 vCPUs (AMD EPYC).", "r²SCAN+rVV10 single point with band energies, 3 runs (6 atoms, 144 k-points): from 12 s (bands at 10 k-points) to 44 s (bands at 148 k-points) on 4 vCPUs (Intel Xeon), summing to 69 s.", "r²SCAN+rVV10+SOC single point with band energies (6 atoms, 72 k-points, bands at 10 k-points): 22 s on 4 vCPUs (Intel Xeon).", "Together these used 16 vCPU-minutes."]}}